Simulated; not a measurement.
{"formula": "YSc2AlN", "space_group": "P4/mmm", "property": "Bader charges", "method": {"name": "r²SCAN, with Bader's analysis of the density", "program": "our DFT code", "known_error": "In our tests on over 100 crystals, our DFT code's and VASP's mean charges of an element differed by 0.01 e in the median, and by about 0.3 e at most, in perchlorates, where our DFT code's match a calculation with all the electrons."}, "notes": ["A Bader charge is not an oxidation state: in a salt it's usually smaller, and in an alloy it also counts how the atoms share the space.", "Our own script averages the atoms' charges, and gives any maximum of the density on a bond between two like atoms of a non-metal or metalloid to those atoms.", "Electrons between the atoms, as in an electride, count as an atom's unless the density has a maximum there."], "values": {"mean_charges_e": {"Y": 1.49, "Sc": 1.44, "Al": -2.28, "N": -2.08}, "mean_basin_volumes_Å3": {"Y": 16.0, "Sc": 12.6, "Al": 37.1, "N": 15.0}}, "structure": {"cell": {"a": 4.445, "c": 4.718}, "sites": [["Y", "1a", 0, 0, 0], ["Sc", "2e", 0, 0.5, 0.5], ["Al", "1c", 0.5, 0.5, 0], ["N", "1b", 0, 0, 0.5]], "relaxed_in": "r²SCAN", "starting_structure": "a calculated one from the Alexandria database"}, "ground_state": {"method": "r²SCAN", "program": "our DFT code", "energy_above_hull_meV_per_atom": 31, "magnetic_order": "none"}, "run_times": {"this_property": ["Our DFT code, r²SCAN single point with Bader charges (5 atoms, 896 k-points): 9 s on 4 vCPUs (AMD EPYC)."]}}